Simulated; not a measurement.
{"property": "core-level binding energies and their shifts (XPS)", "surface": "bare α-Al₂O₃(0001)", "species": "SiH4 (silane), after a reaction on the surface. It is split into SiH3 (bonded to the surface's Al and O) and H (bonded to the surface's Al). Within the adsorbate 1 Si–H bond opened.", "structure_from": "r²SCAN+rVV10 in our DFT code relaxed it, after a search with a learned potential. That search was for the whole adsorbate and met this product on the way, so other products may lie lower, and the barrier to it wasn't calculated. In that functional it lies at -1.11 eV from the clean slab and the free adsorbate.", "series": ["Core levels of the products of the adsorption of the hydrides of Si, P, S and Cl on bare α-Al₂O₃(0001), changing the element", "Core levels of the products of the adsorption of the chlorosilanes on bare α-Al₂O₃(0001), changing the number of Cl", "Core levels of the products of the adsorption of the methylsilanes on bare α-Al₂O₃(0001), changing the number of methyl groups", "Core levels of the products of the adsorption of the dimethylaminosilanes on bare α-Al₂O₃(0001), changing the number of amino groups", "Core levels of the products of the adsorption of SiHx on bare α-Al₂O₃(0001), changing the number of H", "Core levels of the products of the adsorption of the compounds SiX4 on bare α-Al₂O₃(0001), changing the ligands", "Core levels of the products of the adsorption of the compounds MH4 on bare α-Al₂O₃(0001), changing the central atom M", "Core levels of the products of the adsorption of SiH4 on bare oxides, changing the oxide", "Core levels of the products of the adsorption of SiH4 on bare Al₂O₃, changing its form and face", "Core levels of the products of the adsorption of SiH4 on α-Al₂O₃(0001), changing how the surface is ended"], "slab": "The slab was cut from the bulk crystal, with 4 Al–O₃–Al layers, of which the lowest is held. Its back is bare and relaxed. Here its cell has 56 Al, 84 O, Si and 4 H in all, on 1.37 nm², which makes 0.73 of the added species per nm².", "definition": "A binding energy is the energy that takes one electron out of that atom's core shell, with the other electrons relaxed and the nuclei held, as in the main line of an X-ray photoelectron spectrum (XPS). It counts from the clean face's vacuum level, with the substrate's own lines held where they are on the clean face, as spectra are aligned in practice. A measured spectrum counts from the sample's Fermi level, and so lies several eV lower, so it's the distances between the lines here, the substrate's included, that compare with one. A shift is this line less the other, so that a positive one is a higher binding energy. Its initial-state part is the change in the depth of the shell's Kohn–Sham level without a hole, and its final-state part is the rest, which is negative where the hole is better screened. Satellites, multiplets and vibrations are left out.", "method": "Plane-wave PAW DFT in VASP 6.6.1, in r²SCAN, HSE06 and PBEsol, all on that one structure, with a cutoff of 450 eV, real-space projectors, Gaussian smearing of 0.05 eV, the Γ point, and the Coulomb kernel cut off across the vacuum. The PAW files are Al_GW, O, Si_GW and H. Each energy is the difference of two self-consistent total energies, with and without the hole (ΔSCF). The hole is spherical and has no spin, and the rest of the core is frozen. The runs have no spin. The electron leaves the slab. Our own classical correction turns the thin slab, with a hole in every cell, into a thick solid with one hole. It treats the hole as a charge in a layered dielectric (after Komsa and Pasquarello, Phys. Rev. Lett. 110, 095505, 2013), whose permittivity is the slab's own answer to a field in r²SCAN. With a hole the bands' fillings are held, with few or no empty bands, so VASP's warnings of too few bands and of their order are expected. The energy is minimised until a step gains under 3 meV, or for at most 16 steps (twice, if those still gain over 30), in PBEsol from the ground state's orbitals, and then in each other functional from the last one's. That aims at the state which grows out of the ground state, though where the hole pulls an empty level down, electrons can drift into it. Charges are Bader's, from critic2, and count the hole's own. They're only a rough guide to a shift, since a hole makes its atom's basin swell, and the border between two atoms of one element moves easily. So a species' gain of Bader electrons overstates what the hole draws from the slab, most of all where its atom is bonded to the surface. A bond here is a distance within about 0.4 Å of the sum of two covalent radii. For H that is 0.3 Å, so a line's fragment may be named without an H that bridges to the surface.", "scale": "The calculation gives only differences, so each functional is made to match one measured line of each element, which no shift depends on: Si 2p3/2 at 107.1 eV in SiH4 gas (our estimate from the 107.3 eV that Ozaki et al., 2016 give for Si 2p, which we take for the doublet's centre); O 1s at 539.9 eV in H2O gas (as given by Ozaki et al., 2016); Al 2p3/2 at 72.7 eV from the Fermi level in aluminium (as given by Preobrajenski et al., 2021), with HSE06 made to match r²SCAN on AlCl3 gas instead. ", "known_errors": "Our lab check was on OH, water and small molecules on oxides, half of them on TiO₂. r²SCAN missed 14 measured shifts between two lines of one element in one sample by 0.30 eV on average, or 11% of their mean size (HSE06 by 0.31 eV and PBEsol by 0.29 eV), and by 1.1 at most, and had the right sign in 14 of the 14 of 0.2 eV or more. It missed 4 distances between lines of unlike elements by 0.34 eV on average, or 0.16% (HSE06 by 0.26 eV and PBEsol by 0.53 eV), and by 0.5 at most. That met our own marks. It had no case like this one, with such a species on this sort of substrate, so these values' errors may be larger. The scale of Al is set in a metallic crystal, and carries over to other materials less well. On such scales r²SCAN's binding energies of gases were off from measurements by -0.1 to +0.1 eV for Sn, -1.2 to -0.3 eV for Ti, -1.1 to -0.3 eV for Cr, +0.3 to +0.4 eV for Fe and +0.2 to +0.9 eV for Co (at most 0.3%), and no other element was tested. A distance between such a line and another element's has that error too, and shifts between like compounds should be surer. On the molecules by which we chose the PAW files, r²SCAN's shifts differed on average from those of all-electron PySCF, whose whole core relaxes, by 0.18 eV for Si (7%; 6 molecules; 0.11 eV in the final-state part alone), 0.03 eV for O (2%; 8 molecules; 0.05 eV in the final-state part alone) and 0.15 eV for Al (6%; 6 molecules; 0.09 eV in the final-state part alone). In tests on a few insulators and semiconductors, a line moved by 0.03 eV on average and 0.16 at most with the holes twice as far apart, at the same coverage (21 holes, in PBEsol); by 0.03 eV on average and 0.10 at most with a thicker slab (9 holes, in PBEsol); by 0.01 eV on average and 0.08 at most with a finer k-mesh (15 holes, in PBEsol); by 0.03 eV on average and 0.13 at most with a cutoff of 600 eV and exact projectors (9 holes, in r²SCAN). Between our thin slabs of one compound, the distance of the substrate's own lines from each other varies by up to about 0.4 eV (0.7 in SrTiO₃). No shift of a surface species from a free molecule was checked against measurements, and such a one also has the error of the face's vacuum level. The lines are for this coverage, and include the field of the species in the other cells. In three PBEsol tests outside metals, a quarter of the coverage moved a line by 0.14 to 0.37 eV, or 14 to 27% of the species' change to the vacuum level. A line also depends on its structure: bonds 0.02 Å shorter moved one molecule's Hf 4f by 0.22 eV.", "substrate": {"about": "Its own lines are of a hole on one atom near the clean slab's middle, which is only 3 Å under its outermost atoms, moved by their initial-state shifts to the mean of that element's atoms there.", "binding_energy_eV": {"Al 2p3/2": {"r²SCAN": 78.69, "HSE06": 78.57, "PBEsol": 78.47}, "O 1s": {"r²SCAN": 535.34, "HSE06": 535.24, "PBEsol": 535.46}}, "electronic_permittivity_in_the_slab's_middle_in_r²SCAN": 3.2, "change_of_the_vacuum_level_from_the_clean_face's_in_r²SCAN_eV": 0.0}, "lines": [{"line": "Si 2p3/2", "atom": "Si1", "which_is": "Si in SiH3, bonded to 3 H, and to O of the surface", "atoms_like_it_with_itself": 1, "bond_lengths_ang": {"H": [1.47, 1.47, 1.61], "surface O": [1.7]}, "height_over_the_clean_face's_outermost_heavy_atom_ang": 1.8, "binding_energy_eV": {"r²SCAN": 107.08, "HSE06": 107.13, "PBEsol": 106.96}, "shifts": [{"from": "free SiH4's Si bonded to 4 H", "eV": {"r²SCAN": -0.02, "HSE06": 0.03, "PBEsol": -0.14}, "initial-state_part_in_r²SCAN_eV": 1.4, "final-state_part_in_r²SCAN_eV": -1.42}], "in_r²SCAN": {"bader_charge_without_and_with_the_hole_e": [2.76, 2.1], "species'_gain_of_bader_electrons_with_the_hole": 0.51, "correction_for_the_hole's_images_already_included_eV": 2.4}}, {"line": "O 1s", "atom": "O2", "which_is": "surface O bonded to 2 Al, and to Si of the species", "atoms_like_it_with_itself": 1, "bond_lengths_ang": {"Al": [1.87, 1.94], "species Si": [1.7]}, "height_over_the_clean_face's_outermost_heavy_atom_ang": 0.2, "binding_energy_eV": {"r²SCAN": 537.24, "HSE06": 537.15, "PBEsol": 537.29}, "shifts": [{"from": "the substrate's own line", "eV": {"r²SCAN": 1.9, "HSE06": 1.91, "PBEsol": 1.82}, "initial-state_part_in_r²SCAN_eV": 1.71, "final-state_part_in_r²SCAN_eV": 0.19}], "in_r²SCAN": {"bader_charge_without_and_with_the_hole_e": [-1.68, -0.98], "correction_for_the_hole's_images_already_included_eV": 2.24}}, {"line": "Al 2p3/2", "atom": "Al3", "which_is": "surface Al bonded to 3 O and H", "atoms_like_it_with_itself": 2, "bond_lengths_ang": {"O": [1.71, 1.71, 1.72], "H": [1.78]}, "height_over_the_clean_face's_outermost_heavy_atom_ang": 0.3, "binding_energy_eV": {"r²SCAN": 78.66, "HSE06": 78.62, "PBEsol": 78.52}, "shifts": [{"from": "the substrate's own line", "eV": {"r²SCAN": -0.03, "HSE06": 0.05, "PBEsol": 0.05}, "initial-state_part_in_r²SCAN_eV": -0.26, "final-state_part_in_r²SCAN_eV": 0.23}], "in_r²SCAN": {"bader_charge_without_and_with_the_hole_e": [2.45, 2.82], "correction_for_the_hole's_images_already_included_eV": 2.2}}], "agreement_of_the_functionals": {"shifts_whose_sign_they_agree_on": 1, "shifts_whose_sign_they_disagree_on": 0, "other_shifts_within_0.1_eV_of_zero_in_one_or_more": 2, "their_mean_span": "0.12 eV, or 18% of the shifts' mean size"}, "clean_face's_top_atoms'_binding_energies_in_r²SCAN_eV": ["Al bonded to 3 O, 0.0 Å deep: 79.04", "O bonded to 3 Al, 0.1 Å deep: 535.48", "Al bonded to 6 O, 1.0 Å deep: 78.19", "Al bonded to 6 O, 1.3 Å deep: 78.65"], "structure": {"about": "In Å, with z along the outward normal. The atoms with lines are numbered, and the rest of the species and the slab's nearest atoms follow.", "cell_ang": [[12.576, 0.0, 0.0], [-6.288, 10.891, 0.0], [0.0, 0.0, 20.0]], "atoms": ["Si1 0.00 0.00 0.00", "O2 -0.41 0.25 -1.63", "Al3 2.40 -0.78 -1.55", "H -0.49 -1.21 0.67", "H 1.53 -0.49 -0.02", "H 0.32 1.20 0.79", "O 3.97 -1.36 -1.92", "O 2.17 0.86 -2.00", "O 1.14 -1.84 -2.04", "Al -2.17 0.82 -1.32", "H -1.80 0.61 0.26", "Al 0.67 1.31 -2.84", "Al -0.22 -1.39 -3.22", "O -1.38 -2.21 -1.96", "O 0.27 2.81 -1.93", "O 0.90 -0.16 -4.08", "O -0.74 1.73 -4.04", "O -2.31 2.40 -1.94", "O -3.31 -0.27 -1.97", "O -1.80 -0.86 -4.08", "Al 1.57 -3.39 -2.82", "Al 5.12 -0.28 -2.79", "O 3.75 0.21 -4.10", "O 2.67 -2.43 -4.11", "O 3.07 -3.80 -1.93", "O 4.74 1.26 -1.93", "Al 4.23 -2.85 -3.07", "Al 3.35 1.79 -3.10", "Al 2.45 -0.80 -4.95", "Al -2.92 -1.79 -2.80"]}, "run_times": ["the ground state of a slab in VASP, in PBEsol and then r²SCAN and then HSE06, with its answer to a field (145 atoms): 1,393 s on 16 vCPUs (Intel Xeon).", "a core hole of a slab in VASP, in PBEsol and then r²SCAN and then HSE06, 3 runs (145 atoms): 807 to 1,031 s each on 16 vCPUs (AMD EPYC, Intel Xeon)."]}